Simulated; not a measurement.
{"material": "amorphous Be₀.₇Ta₀.₃O₀.₈₈N₀.₃₈ on 4H-SiC", "family": "amorphous insulators on GaN and silicon carbide", "design": {"channel": "4H-SiC", "host": "Be", "guest": "Ta", "share": 0.3, "nitrogen": 0.3}, "what": "one cell of amorphous Be₀.₇Ta₀.₃O₀.₈₈N₀.₃₈", "formula": "Be40Ta17N21O51", "method": "Quenched from the melt with the learned potential PET-MAD, which also gave the vibrations, and relaxed with its cell in r²SCAN (our DFT code). The gap with vibrations is from one snapshot, so its difference from the gap at rest is noisy. A gap is at Γ. It passes over one filled level for every 20 anions, and up to as many empty ones that are spread over fewer than ten atoms. The optical permittivity is from r²SCAN in VASP.", "check_against_measurements": {"summary": "Barriers for holes were compared with 18 photoemission values from three groups, mostly of simple oxides on GaN. A change of insulator within one group's values was 0.63 eV off, against 1.03 eV for predicting no change, but among the metal oxides alone it was hardly better than predicting no change. Barriers for electrons failed the same check (1.6 eV off, no better than no change), and oxynitrides, the interface's own dipole and the other properties are unchecked.", "properties": {"barrier for holes": {"bar": "missed, with an error in a change of 0.63 eV, where 0.5 was allowed and predicting no change gives 1.03", "least_change_taken_as_resolved": "0.65 eV"}}, "failed": {"barrier for electrons": "an error in a change of 1.63 eV, against a bar of 0.50 and 1.60 for predicting no change"}}, "known_limit": "Against 12 measured cases on GaN and SiC, ten of this method's conduction edges were within about 0.8 eV, as often high as low. MgO's was about 3 eV too low, and that of an oxide of Al and Ti 1.5 eV too high. So a change in the barrier for electrons between insulators was no better than predicting none.", "caveats": ["By our own rule, a cell is partly crystallised if its cations' strongest Bragg peak is over half a perfect crystal's. Glassy ones have 0.15 to 0.4 of it, and some lie between.", "The hybrid's gaps of these glasses can miss those of real films by about 2 eV either way. Silica's is 9.9 eV against a measured 8.9 (Afanas'ev and Stesmans, 2000), and MgO's barriers on GaN are 2.3 eV for holes and 0.1 for electrons, against a measured 1.2 and 2.8 (Supardan and colleagues, 2019)."], "quench_ps": 15.0, "partly_crystallised": false, "density_g_cm3": 5.465, "optical_permittivity_zz": 4.09, "gap_ev": {"r2scan": 2.968, "hse06": 3.785, "dielectric_dependent_pbe0": 4.498, "dielectric_dependent_pbe0_with_vibrations": 4.442}, "cations": {"Be": {"anions_around": 3.525, "median_bond_angstrom": 1.617}, "Ta": {"anions_around": 5.529, "median_bond_angstrom": 1.977}}, "largest_force_left_ev_angstrom": 0.047, "structure_from_learned_potential": {"lattice_angstrom": [[11.153, 0.0, 0.0], [0.0, 11.153, 0.0], [0.0, 0.0, 11.153]], "sites_fractional": [["O", 0.3983, 0.873, 0.3894], ["O", 0.5714, 0.0905, 0.5368], ["N", 0.1368, 0.2696, 0.0235], ["Be", 0.6732, 0.0729, 0.2679], ["N", 0.5437, 0.4177, 0.8737], ["Be", 0.5465, 0.5297, 0.3702], ["N", 0.7414, 0.0595, 0.8939], ["N", 0.5011, 0.8541, 0.1664], ["Be", 0.4758, 0.9313, 0.2837], ["O", 0.5275, 0.4993, 0.5175], ["O", 0.3965, 0.8806, 0.952], ["N", 0.0886, 0.0369, 0.5539], ["O", 0.157, 0.738, 0.9357], ["N", 0.989, 0.134, 0.8259], ["Ta", 0.8295, 0.1159, 0.7516], ["O", 0.9192, 0.5493, 0.6704], ["O", 0.4535, 0.7184, 0.5751], ["Be", 0.2544, 0.0527, 0.0506], ["O", 0.3217, 0.7752, 0.7776], ["Ta", 0.6904, 0.3694, 0.7982], ["Be", 0.6068, 0.1186, 0.9003], ["Be", 0.9139, 0.2718, 0.522], ["O", 0.7388, 0.2074, 0.2837], ["Ta", 0.8123, 0.9891, 0.0319], ["Be", 0.1715, 0.786, 0.7959], ["Be", 0.4819, 0.4514, 0.1471], ["Ta", 0.2256, 0.3681, 0.1333], ["Ta", 0.5742, 0.7033, 0.1789], ["Be", 0.4237, 0.4033, 0.7802], ["O", 0.9371, 0.1799, 0.425], ["N", 0.7458, 0.6853, 0.1379], ["Be", 0.8645, 0.4319, 0.6195], ["Be", 0.2577, 0.2469, 0.9265], ["Be", 0.4325, 0.936, 0.0762], ["O", 0.5283, 0.6888, 0.8782], ["Be", 0.6349, 0.9905, 0.4517], ["O", 0.486, 0.2785, 0.4222], ["Ta", 0.1295, 0.0992, 0.71], ["Ta", 0.3347, 0.9652, 0.8102], ["Be", 0.3516, 0.7931, 0.6385], ["O", 0.3056, 0.3359, 0.8316], ["N", 0.1678, 0.943, 0.787], ["O", 0.1525, 0.4492, 0.5484], ["Be", 0.4964, 0.3615, 0.5304], ["N", 0.1713, 0.5172, 0.0639], ["Be", 0.7676, 0.4283, 0.0194], ["Ta", 0.2511, 0.9445, 0.4477], ["N", 0.9643, 0.6209, 0.9973], ["Ta", 0.9952, 0.7724, 0.3481], ["Be", 0.6165, 0.796, 0.8539], ["Be", 0.4811, 0.1371, 0.4172], ["O", 0.5567, 0.1913, 0.0043], ["O", 0.1371, 0.2684, 0.6894], ["N", 0.9572, 0.9088, 0.2436], ["Ta", 0.2114, 0.4295, 0.7123], ["Be", 0.2562, 0.1667, 0.3405], ["Be", 0.6941, 0.7447, 0.4496], ["O", 0.9147, 0.4052, 0.4866], ["Be", 0.4435, 0.5805, 0.6017], ["Be", 0.5488, 0.8471, 0.6252], ["O", 0.8626, 0.2609, 0.6473], ["O", 0.2768, 0.107, 0.9207], ["O", 0.3118, 0.1124, 0.6898], ["O", 0.0932, 0.7109, 0.1927], ["Ta", 0.9678, 0.2346, 0.9677], ["Be", 0.8178, 0.6471, 0.6639], ["N", 0.8524, 0.9714, 0.6675], ["O", 0.9876, 0.8243, 0.5146], ["O", 0.7241, 0.9779, 0.1761], ["Ta", 0.02, 0.5482, 0.1514], ["Be", 0.8136, 0.9175, 0.2896], ["Be", 0.6733, 0.5248, 0.5322], ["Ta", 0.0751, 0.8221, 0.0604], ["O", 0.289, 0.2851, 0.2894], ["N", 0.5705, 0.678, 0.3493], ["O", 0.5035, 0.5781, 0.0789], ["O", 0.4257, 0.9282, 0.6537], ["Be", 0.4929, 0.7716, 0.4421], ["O", 0.4709, 0.3044, 0.6555], ["O", 0.0914, 0.7167, 0.7028], ["Be", 0.1136, 0.5918, 0.945], ["O", 0.688, 0.4673, 0.3699], ["Be", 0.8233, 0.1365, 0.3699], ["O", 0.38, 0.0635, 0.1155], ["O", 0.7613, 0.0161, 0.3875], ["Be", 0.4085, 0.3426, 0.3278], ["O", 0.7011, 0.8348, 0.9574], ["O", 0.8753, 0.4243, 0.1326], ["O", 0.9235, 0.862, 0.9847], ["Ta", 0.8094, 0.6926, 0.9691], ["N", 0.1015, 0.4304, 0.273], ["Be", 0.4382, 0.1847, 0.0753], ["O", 0.4545, 0.464, 0.2842], ["N", 0.8197, 0.332, 0.9082], ["Be", 0.8047, 0.6713, 0.2687], ["N", 0.9301, 0.6048, 0.3092], ["O", 0.109, 0.5199, 0.8176], ["Be", 0.0917, 0.9801, 0.2372], ["Ta", 0.0497, 0.4978, 0.4195], ["O", 0.6512, 0.2069, 0.7505], ["N", 0.9083, 0.1259, 0.0758], ["O", 0.4994, 0.0631, 0.8234], ["O", 0.1401, 0.0897, 0.3274], ["N", 0.3583, 0.5102, 0.6926], ["O", 0.8182, 0.7304, 0.7788], ["O", 0.1572, 0.8706, 0.3364], ["O", 0.634, 0.8539, 0.7312], ["Be", 0.5613, 0.5629, 0.9393], ["Be", 0.5333, 0.331, 0.0039], ["O", 0.34, 0.0984, 0.4304], ["Be", 0.1069, 0.7476, 0.5681], ["Be", 0.4086, 0.7528, 0.8855], ["O", 0.5467, 0.047, 0.324], ["Be", 0.0267, 0.6021, 0.7344], ["O", 0.72, 0.4448, 0.6457], ["N", 0.639, 0.3877, 0.1164], ["N", 0.3934, 0.3335, 0.0792], ["Ta", 0.7438, 0.3746, 0.2403], ["O", 0.6097, 0.858, 0.4932], ["O", 0.7319, 0.6512, 0.5503], ["Ta", 0.4846, 0.1364, 0.6718], ["N", 0.1551, 0.9613, 0.0997], ["Be", 0.7731, 0.8578, 0.7275], ["Be", 0.0511, 0.1077, 0.4328], ["O", 0.235, 0.8227, 0.5621], ["O", 0.7201, 0.546, 0.9368], ["Be", 0.9661, 0.9427, 0.5816], ["O", 0.1099, 0.6583, 0.4495], ["O", 0.8001, 0.7855, 0.3551]]}, "structure_after_r2scan": {"lattice_angstrom": [[11.1, -0.051, 0.142], [-0.051, 11.202, -0.096], [0.142, -0.096, 11.114]], "sites_fractional": [["O", 0.4002, 0.8716, 0.3921], ["O", 0.5716, 0.0934, 0.5352], ["N", 0.1362, 0.2673, 0.0263], ["Be", 0.6761, 0.0711, 0.2679], ["N", 0.5418, 0.4167, 0.8743], ["Be", 0.5469, 0.5305, 0.3706], ["N", 0.7407, 0.0604, 0.8946], ["N", 0.4996, 0.8524, 0.1665], ["Be", 0.4772, 0.9302, 0.2864], ["O", 0.5277, 0.5, 0.5174], ["O", 0.3975, 0.8814, 0.9522], ["N", 0.0908, 0.0342, 0.5525], ["O", 0.1569, 0.7373, 0.9354], ["N", 0.99, 0.1386, 0.8254], ["Ta", 0.83, 0.1191, 0.7527], ["O", 0.9198, 0.551, 0.663], ["O", 0.4528, 0.7179, 0.5752], ["Be", 0.2566, 0.0543, 0.0529], ["O", 0.321, 0.7762, 0.7773], ["Ta", 0.6928, 0.3731, 0.799], ["Be", 0.6068, 0.1204, 0.8996], ["Be", 0.9138, 0.2718, 0.5224], ["O", 0.7393, 0.2059, 0.2845], ["Ta", 0.8131, 0.9892, 0.0279], ["Be", 0.1708, 0.7871, 0.7963], ["Be", 0.4839, 0.4496, 0.1493], ["Ta", 0.2231, 0.3699, 0.1346], ["Ta", 0.5705, 0.7023, 0.1792], ["Be", 0.4224, 0.4015, 0.7804], ["O", 0.9381, 0.1766, 0.4277], ["N", 0.7452, 0.6849, 0.1386], ["Be", 0.8618, 0.4328, 0.6158], ["Be", 0.2583, 0.2458, 0.9268], ["Be", 0.4305, 0.9349, 0.0787], ["O", 0.5242, 0.6861, 0.8802], ["Be", 0.6365, 0.9906, 0.4524], ["O", 0.4847, 0.2791, 0.4209], ["Ta", 0.1308, 0.0994, 0.7085], ["Ta", 0.3359, 0.9651, 0.8121], ["Be", 0.3514, 0.7953, 0.6376], ["O", 0.3013, 0.3361, 0.8316], ["N", 0.1679, 0.9459, 0.787], ["O", 0.1467, 0.4546, 0.5505], ["Be", 0.4962, 0.3628, 0.5304], ["N", 0.1695, 0.5157, 0.0595], ["Be", 0.7686, 0.4273, 0.0196], ["Ta", 0.2501, 0.9448, 0.4482], ["N", 0.9646, 0.624, 0.0009], ["Ta", 0.9938, 0.7711, 0.3491], ["Be", 0.6144, 0.7928, 0.8568], ["Be", 0.4809, 0.1376, 0.4164], ["O", 0.5554, 0.1924, 0.005], ["O", 0.144, 0.2656, 0.6772], ["N", 0.9608, 0.9047, 0.2409], ["Ta", 0.2101, 0.4287, 0.7104], ["Be", 0.2572, 0.165, 0.3373], ["Be", 0.6945, 0.7465, 0.451], ["O", 0.9098, 0.4023, 0.4814], ["Be", 0.4428, 0.5814, 0.6022], ["Be", 0.5499, 0.8473, 0.6275], ["O", 0.8631, 0.2661, 0.6499], ["O", 0.2822, 0.1082, 0.9244], ["O", 0.3147, 0.112, 0.6908], ["O", 0.0942, 0.7095, 0.194], ["Ta", 0.9666, 0.2367, 0.9713], ["Be", 0.8185, 0.6487, 0.6603], ["N", 0.8508, 0.9737, 0.6682], ["O", 0.9861, 0.8238, 0.5171], ["O", 0.727, 0.9748, 0.1753], ["Ta", 0.0194, 0.5496, 0.1511], ["Be", 0.8158, 0.9154, 0.2861], ["Be", 0.6733, 0.5259, 0.5312], ["Ta", 0.0728, 0.8222, 0.0634], ["O", 0.2864, 0.286, 0.2911], ["N", 0.5705, 0.6784, 0.3493], ["O", 0.5028, 0.5747, 0.0801], ["O", 0.4275, 0.9273, 0.6545], ["Be", 0.4923, 0.772, 0.4431], ["O", 0.4742, 0.3067, 0.6567], ["O", 0.0915, 0.7171, 0.7023], ["Be", 0.1144, 0.593, 0.9431], ["O", 0.6889, 0.4697, 0.3682], ["Be", 0.8258, 0.1365, 0.3675], ["O", 0.3798, 0.063, 0.12], ["O", 0.7635, 0.0158, 0.3851], ["Be", 0.4066, 0.3428, 0.3284], ["O", 0.7008, 0.8314, 0.9591], ["O", 0.8769, 0.4205, 0.1292], ["O", 0.9253, 0.863, 0.9812], ["Ta", 0.8089, 0.6914, 0.9688], ["N", 0.103, 0.4344, 0.2732], ["Be", 0.4367, 0.1844, 0.078], ["O", 0.4544, 0.4639, 0.2867], ["N", 0.8196, 0.3311, 0.9079], ["Be", 0.8007, 0.6679, 0.2705], ["N", 0.9266, 0.6021, 0.312], ["O", 0.104, 0.5206, 0.8157], ["Be", 0.0966, 0.9768, 0.2384], ["Ta", 0.0461, 0.5009, 0.4208], ["O", 0.6533, 0.2083, 0.7523], ["N", 0.9057, 0.1274, 0.0781], ["O", 0.5012, 0.0641, 0.8228], ["O", 0.1401, 0.0895, 0.3243], ["N", 0.3582, 0.5083, 0.6936], ["O", 0.8186, 0.7306, 0.7765], ["O", 0.1582, 0.8713, 0.3352], ["O", 0.6329, 0.8511, 0.7344], ["Be", 0.5563, 0.5608, 0.9396], ["Be", 0.5314, 0.3307, 0.0036], ["O", 0.3398, 0.0974, 0.4259], ["Be", 0.1067, 0.7488, 0.5674], ["Be", 0.4051, 0.7528, 0.8851], ["O", 0.5488, 0.0453, 0.3245], ["Be", 0.0263, 0.6022, 0.7317], ["O", 0.7185, 0.4468, 0.644], ["N", 0.6393, 0.3878, 0.1178], ["N", 0.393, 0.3339, 0.0813], ["Ta", 0.7443, 0.3722, 0.2397], ["O", 0.6112, 0.8595, 0.495], ["O", 0.732, 0.6529, 0.5492], ["Ta", 0.4875, 0.1398, 0.6745], ["N", 0.1578, 0.9589, 0.097], ["Be", 0.773, 0.858, 0.7297], ["Be", 0.0528, 0.1061, 0.4331], ["O", 0.2355, 0.824, 0.562], ["O", 0.7226, 0.5425, 0.9336], ["Be", 0.9673, 0.9434, 0.5831], ["O", 0.1101, 0.6604, 0.4465], ["O", 0.8006, 0.7854, 0.3539]]}, "run_times": ["r²SCAN and HSE06 on the channel's crystal in our DFT code (8 atoms): 8 s on 16 vCPUs (Intel Xeon).", "melt, quench and vibrations of the glass with PET-MAD, 6 runs (129 atoms): 2,980 to 4,821 s each on 4 vCPUs (AMD EPYC).", "r²SCAN relaxation of the glass in our DFT code, 6 runs (129 atoms): 177 to 605 s each on 16 vCPUs (AMD EPYC, Intel Xeon).", "levels of the glass in our DFT code, once with HSE06 and twice with dielectric-dependent PBE0, 6 runs (129 atoms): 220 to 922 s each on 16 vCPUs (AMD EPYC, Intel Xeon).", "melt and quench of the insulator on the channel with PET-MAD, 10 runs (300 atoms): 934 to 1,247 s each on 16 vCPUs (AMD EPYC, Intel Xeon).", "r²SCAN relaxation of the stack in our DFT code, 10 runs (396 atoms): 188 to 365 s each on 16 vCPUs (AMD EPYC, Intel Xeon)."]}